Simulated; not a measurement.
{"formula": "BiTi8O7", "space_group": "Cmmm", "property": "dilute substitutional solute", "of": {"solute": "Sn"}, "method": {"name": "r²SCAN supercell, relaxed in a fixed cell and corrected for its strain", "program": "dft", "known_error": "In pure non-magnetic metals, plain r²SCAN missed 22 measured heats of solution by 0.13 eV on average and up to 0.5, 32 changes of volume by 0.6 Å³ and up to 3.8, with transition metals' the worst, and 18 bindings with a vacancy by 0.07 eV and up to 0.2, and all three heats at saturation were 0.3 to 0.7 eV too high; no compound was checked; no magnet was checked in this functional."}, "notes": ["An element's sites are numbered in the order in which the structure lists them.", "The values leave out spin–orbit coupling.", "The remaining notes are on the crystal's structure and ground state.", "Without a U, r²SCAN can turn an insulating oxide or halide with moments into a metal."], "caution": "The crystal's structure or ground state is in some doubt; see the notes after the results.", "structure": {"cell": {"a": 7.791, "b": 16.871, "c": 3.021}, "sites": [["Bi", "2a", 0, 0, 0], ["Ti", "4h", 0.328, 0, 0.5], ["Ti", "4j", 0, 0.2957, 0.5], ["Ti", "8p", 0.184, 0.1713, 0], ["O", "2b", 0.5, 0, 0], ["O", "4j", 0, 0.1778, 0.5], ["O", "8q", 0.1777, 0.3795, 0.5]], "relaxed_in": "r²SCAN", "starting_structure": "a calculated one from the Materials Project"}, "values": {"replaces": "Bi", "heat_of_solution_from_its_element_eV": -0.89, "chemical_potential_of_the_replaced_atom_for_that_heat_from_its_element_eV": -0.05, "heat_of_solution_at_saturation_eV": -0.52, "change_of_volume_Å3_per_solute_atom": -3.4}, "ground_state": {"method": "r²SCAN", "program": "dft", "energy_above_hull_meV_per_atom": 28, "magnetic_order": "ferromagnetic", "kind_of_order_is_decided_in_this_method": false}, "notes_on_the_results": {"notes": ["One atom of Sn took the place of one of Bi or Ti or O in a ferromagnetic supercell of 64 atoms that repeats every 9.8 Å, and the atoms were relaxed in the fixed cell. Each of seven unlike sites was calculated.", "Its heat of solution on Bi is −0.89 eV, counted from grey Sn (space group Fd-3m), so dissolving it gives off heat. By these energies the host lies above a mixture of other phases, and so can't grow in equilibrium. The conditions that those would set stand in for its growth, with a chemical potential, counted from the element at 0 K, of −0.05 eV for Bi. The heat would be 3.16 eV on Ti2, 3.52 eV on O1, 3.87 eV on Ti3, 4.04 eV on O3, 4.14 eV on Ti1 and 6.28 eV on O2. At saturation the heat on Bi is −0.52 eV, with chemical potentials, counted from the elements at 0 K, of −0.37 eV for Sn and −0.05 eV for Bi, in equilibrium with solid Ti₅Bi₄ from Alexandria, solid Ti₈Bi₉ from the Materials Project, solid TiO from the Materials Project and solid Ti₆Sn₂O (structure by analogy). That heat depends on how stable solid Ti₅Bi₄ and solid Ti₆Sn₂O really are, for which only a predicted structure was used. With little or no cost even then, it may dissolve far beyond the dilute limit, or form a compound that isn't listed. The host lies 28 meV per atom above its competing phases of other formulas, and is taken as level with them for the chemical potentials, which is a convention: setting them by the host and some of those phases could move a heat by many times that much. r²SCAN puts grey tin about 0.1 eV too low beside the metal, which raises a heat that is counted from it.", "With the Sn on Bi, relaxing moves the nearest atoms: 8 Ti by 0.07 Å inwards on average; 2 Bi by 0.04 Å inwards; 4 O by under 0.01 Å. The Sn stays on the site, and as nearest neighbours has 8 Ti at 2.87 to 3.17 Å, 2 Bi at 2.98 Å and 4 O at 3.36 Å. By the cell's stress and the host's bulk modulus, each atom of Sn would shrink the crystal by 3.4 Å³, or 28% of a mean atom's volume. The Sn has next to no moment. It changes the crystal's net moment by −0.93 μB.", "On Ti2 the Sn would change the volume by +5.8 Å³, and has 3 O at 2.29 to 2.32 Å. On O1 it would change the volume by +17.2 Å³, ends 0.85 Å off the site, and has 4 O at 2.55 Å and 6 Ti at 2.57 to 2.92 Å.", "With the Sn on Ti3 or O3, a check fails. It changes the moments of atoms over 5.0 Å away by up to 0.4 μB, so the supercell has left the crystal's magnetic state. That bears only on a much dearer site's figure.", "No site between the atoms was calculated. Each cell was relaxed again after the Sn had been pushed 0.3 Å off its place, so that no symmetry could hold it. That lowered the cell's energy by 0.55 eV for the lone Sn on O1, and the results above are for that form. A lower form may still have been missed. Zero-point motion and the entropy of vibrations are left out.", "The remaining notes are on the crystal's structure and ground state.", "The magnetic order is undecided, since the lowest states are too close to rank with confidence. DFT often gives a metal weak moments that the real one lacks, so this one's may not be real."]}, "run_times": {"this_property": ["Choice of a supercell: 2 s on 16 vCPUs (AMD EPYC).", "r²SCAN single point (16 atoms, 768 k-points, spin-polarised): 1.9 min on 16 vCPUs (AMD EPYC).", "r²SCAN single point, 18 runs: from 65 s (64 atoms, 192 k-points) to 17 min (64 atoms, 192 k-points, spin-polarised) on 16 vCPUs (AMD EPYC), summing to 2.0 h.", "r²SCAN relaxation in a fixed cell, 23 runs (64 atoms, 3×3×3 k-mesh): from 1.9 min (spin-polarised, 10 steps) to 16 min (spin-polarised, 12 steps) on 16 vCPUs, summing to 2.2 h.", "Together these used 68 vCPU-hours.", "Its runs, timed or not, include those on the perfect crystal, but not any shared ones behind its elements' energies and its competing phases."]}}